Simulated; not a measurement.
{"film": "amorphous In–Ga–Zn oxide (In:Ga:Zn = 1:3:2)", "defect": "one added H", "series": "Added H atoms in amorphous In–Ga–Zn oxide (In:Ga:Zn = 1:3:2), from site to site", "method": "Plane-wave PAW DFT in our DFT code, at the one k-point (¼, ¼, ¼) and at the film's own fixed lattice. r²SCAN found the structures, with the middle of a smooth cutoff at 330 eV in the searches and then at 540 eV. HSE06, DD-PBE0 and HISS are single points at those structures, at 510 eV. DD-PBE0 has 1/ε∞ = 0.294 of exact exchange, by the film's calculated ε∞, and HISS is a double range-separated hybrid. An even number of electrons was relaxed without spin, and then tested for a lower magnetic state in r²SCAN, but in the hybrids only at saddles with a narrow gap. \"HSE06, relaxed\" is no single point, but has each structure converged again in HSE06. At each charge DFT relaxed starting structures about the site, and for a full shell that stayed there a learned potential proposed more. The lowest form at the site was taken, which needn't be the lowest in the cell. Where hops were searched, it then settled, step by step, into any lower minimum that it reaches with its electrons kept, either over less than 0.2 eV or, if that minimum is no hop away, by a way no higher than its lowest hop. Values are for the settled form unless they say otherwise. H was searched throughout one sphere, of radius 3.5 Å about an O, so its forms lie at different places. At +1 it's a hydroxyl. At −1 it was searched as H⁻ on metal, and separately as a hydroxyl beside two electrons that metals trap within 4.2 Å of the H, and a level takes the lower of those in each method unless it says otherwise. That second search mostly began by drawing two metals together as the O between them made way. It had no learned potential, hops or settling, so how fast its form arises is unknown, and charge 0 wasn't started from it. A hop moves an O or H by over 1.5 Å to another site, or changes what an H is bonded to. It keeps any trapped electrons at every minimum and saddle on its way, and in r²SCAN has a barrier back of at least 0.15 eV. Its barrier is r²SCAN's highest saddle over the start, with no zero-point energy or correction for images. Where it has several, those within 0.1 eV of that one were tested too, and some lower ones, as where its prefactor is large. Its rate adds the waiting time over any of them that lengthens the wait by a quarter or more in some method. An untested one may still be the slowest. A rate is along that one way, and counts no time in any minimum but the start. A hop's end may fall further. A single hop may be undone, so these aren't the activation energies of diffusion. Climbing-image nudged elastic bands (NEBs) ran towards the likeliest neighbouring minima. A saddle was sought at each hump, and any that converged was relaxed down both sides, until saddles, or NEBs with no hump, joined the two ends, or a few rounds had run. The lowest hops found are given, with each sort of end in turn. Rates are from harmonic transition-state theory with quantum modes and no thermal expansion, times Skodje and Truhlar's tunnelling factor for a parabolic barrier. A prefactor is one saddle's rate divided by exp(−barrier/kT), so it includes the zero-point energy, which the barrier leaves out. Every method's rate has r²SCAN's prefactor, in which any other mode within 15 cm⁻¹ of zero counts as 15. The modes are the whole cell's, at the lower cutoff. Structures and charges are r²SCAN's. In, Ga and Zn count as bonded to O within 2.65, 2.35 and 2.5 Å, and to H within 2.45, 2.2 and 2.25. A bond to O is broken or made if it passes that by 0.15 Å on both sides. Coordinates are in Å from the O, the vacant site, the H or the middle of two H.", "film's_making": "The film is modelled by 8 cubic, periodic and stoichiometric cells of 168 atoms, with no surface and no hydrogen of their own. A learned potential cooled each from a melt, at 10 K/ps from 1,900 to 700 K, at no pressure. r²SCAN relaxed the cells to zero pressure, though a cube keeps a shear stress of about 1 GPa, and aged them: it put a vacancy (neutral, and +2) or a proton at each O, or a hydride beside each metal atom, relaxed, undid that and relaxed again, and kept any form that was over 0.04 eV lower with no O–O or metal–metal bond. A wider search can still find lower ones. A sputtered or ALD film isn't made so, and its structure may differ.", "known_errors": "At 34 sites r²SCAN's search was repeated with twice the effort and another seed. Of their 50 lowest barriers, 37 stayed within 0.05 eV. The rest moved by a median of 24%, and three several-fold, mostly as the defect began in another form. At the full cutoff and with opposite finite differences, 12 hops' r²SCAN prefactors moved by 0.08 of a decade (root mean square; 20%), but the harmonic approximation itself wasn't tested. Converged again in cells eight times as large, in r²SCAN at the lower cutoff, 61 barriers moved by 0.10 eV (root mean square; 12% of their mean), and most where the defect rearranges the film widely. Nine more had saddles whose filled level lay over r²SCAN's conduction edge or within 0.3 eV of it, and at least four of those ionised. Even with their electrons kept at the defect, the nine fell by 25% on average (17% in HSE06 at those structures), and two by over 75%. At the same structures, 31 r²SCAN barriers differed in VASP by 0.05 eV (root mean square; 6%). Against the RPA at the same structures, 36 barriers of defects with H were on average 12% lower in r²SCAN, and 7 to 8% in HSE06 and DD-PBE0, while HISS's scattered by 12%. For 24 of bare vacancies, the root mean square difference was 5% in HSE06 and DD-PBE0, 10% in r²SCAN and 14% in HISS. ", "lab_check": "We found no measurement of single hops in a film, or of H⁻'s, so only H⁺'s long-range diffusion was tested. For H⁺ in crystalline In₂O₃, HSE06's diffusivity at 450 °C was 6 times the measured one, within our bar of 30 times, but its activation energy was 44% (0.21 eV) too high, which misses our bar of 25%. In amorphous InGaZnO₄, HSE06's diffusivity (a geometric mean of eight cells) was off from four measured ones by a factor of 12 (from the logarithms' root mean square), within the bar of 30, being about 12 times too low at 100 °C and 19 times too high at 400. Its activation energy was 54% (0.44 eV) over the slope through those four, which misses the bar of 25%, and the other methods' were 46 to 68% over. The search was widened after the first comparison, in which HSE06 had a factor of 14 and 61%. The four are from one study, by way of a later paper's figure, of films rich in H whose ratio we took to be 1:1:1, and don't lie on one line: deuterium's slope up to 200 °C is 0.89 eV, and H's from 300 °C is 1.29. In crystalline ZnO, where we set no bar as measured slopes disagree, HSE06's diffusivity at 300 °C was about 85 times two measured ones, which traps may lower. Models of films' anneals and transistors' drift that were built on like calculations have missed their tests against measurements.", "cell": {"atoms": "In12 Ga36 Zn24 O96", "side_Å": 12.89, "film's_density_g/cm³": 5.48}, "site": "cell 5, site 123, an O that was chosen at random, apart from its cell's others", "charges": [{"charge": "+1", "start": {"hydrogen_is": "a hydroxyl", "hydrogen": [{"nearest_O_Å": 0.985, "next_O_Å": 2.14, "between_those_O_Å": 3.1, "nearest_O's_metals": "Ga at 2.01 Å (5 O), Zn at 2.14 Å (4 O), In at 2.33 Å (6 O)", "Bader_charge_e": 0.62}]}, "search": "21 relaxations at neighbouring places, 38 NEBs and 37 saddles", "hops": [{"hop": "the proton moves to another O", "saddles_on_the_way": 1, "H_moves_Å": [1.19], "film's_change": {"furthest_move": "O by 0.58 Å", "move_over_0.5_Å": "1 O", "bonds_made": "1 Zn–O"}, "saddle": {"its_unstable_mode_moves_most": "H", "hydrogen": [{"nearest_O_Å": 1.242, "next_O_Å": 1.29, "between_those_O_Å": 2.53, "nearest_O's_metals": "Ga at 2.00 Å (5 O), Zn at 2.08 Å (4 O), In at 2.23 Å (5 O)", "Bader_charge_e": 0.63}], "atoms_within_3.5_Å_of_the_moving_H_xyz": "H 0.00 0.00 0.00; O -0.28 -1.19 0.22; O 0.24 1.26 -0.14; Ga -0.49 2.48 1.18; Ga 1.23 -2.42 0.65; Ga 1.75 1.93 -1.11; Zn -1.11 -1.56 2.09; O 2.06 -1.80 -1.05; In -1.47 -2.26 -1.34; O -1.97 -0.48 -2.38; O 3.02 0.83 0.25; O 0.86 1.66 2.57; O -3.29 0.47 0.22; O 2.46 -1.55 1.74; Ga 3.31 -0.44 -1.00", "imaginary_wavenumber_cm⁻¹": 1203}, "end": {"hydrogen_is": "a hydroxyl", "hydrogen": [{"nearest_O_Å": 0.974, "next_O_Å": 2.35, "between_those_O_Å": 3.33, "nearest_O's_metals": "Ga at 1.95 Å (5 O), Ga at 1.99 Å (5 O)", "Bader_charge_e": 0.61}]}, "end_over_the_start_eV": {"r²SCAN": -0.2, "HSE06": -0.23, "DD-PBE0": -0.24, "HISS": -0.26, "HSE06, relaxed": -0.23}, "barrier_eV": {"r²SCAN": 0.32, "HSE06": 0.35, "DD-PBE0": 0.39, "HISS": 0.48, "HSE06, relaxed": 0.35}, "barrier's_range_across_methods": {"eV": 0.16, "percent_of_their_mean": 42}, "zero-point_change_eV": -0.15, "rates": {"100 °C": {"prefactor_THz": 970.0, "log10_of_the_rate_per_second": {"r²SCAN": 10.7, "HSE06": 10.3, "DD-PBE0": 9.7, "HISS": 8.5, "HSE06, relaxed": 10.3}, "range_in_decades": 2.2, "H's_rate_over_D's": 6.4}, "250 °C": {"prefactor_THz": 180.0, "log10_of_the_rate_per_second": {"r²SCAN": 11.2, "HSE06": 10.9, "DD-PBE0": 10.5, "HISS": 9.6, "HSE06, relaxed": 10.9}, "range_in_decades": 1.5, "H's_rate_over_D's": 3.5}, "400 °C": {"prefactor_THz": 82.0, "log10_of_the_rate_per_second": {"r²SCAN": 11.5, "HSE06": 11.3, "DD-PBE0": 11.0, "HISS": 10.3, "HSE06, relaxed": 11.3}, "range_in_decades": 1.2, "H's_rate_over_D's": 2.6}}}, {"hop": "the proton moves to another O", "saddles_on_the_way": 1, "H_moves_Å": [1.72], "film's_change": {"furthest_move": "Zn by 0.99 Å", "move_over_0.5_Å": "1 Zn, 2 O and 1 Ga", "bonds_broken": "1 Ga–O and 1 Zn–O", "bonds_made": "1 Ga–O and 1 Zn–O"}, "saddle": {"its_unstable_mode_moves_most": "H", "hydrogen": [{"nearest_O_Å": 1.219, "next_O_Å": 1.23, "between_those_O_Å": 2.42, "nearest_O's_metals": "Ga at 1.83 Å (4 O), Ga at 1.85 Å (4 O)", "Bader_charge_e": 0.63}], "atoms_within_3.5_Å_of_the_moving_H_xyz": "H 0.00 0.00 0.00; O 1.04 -0.01 -0.64; O -0.92 -0.34 0.74; Ga 0.38 -1.32 1.75; In -2.36 -0.95 -0.76; Ga 1.47 -1.41 -1.78; Ga 2.40 1.19 -0.43; O -1.03 -0.85 -2.48; O 1.66 -0.07 2.29; O 1.03 -2.80 0.96; O 2.00 2.46 0.82; Zn -1.91 -0.17 2.75; O -2.77 0.97 -1.65", "imaginary_wavenumber_cm⁻¹": 842}, "end": {"hydrogen_is": "a hydroxyl", "hydrogen": [{"nearest_O_Å": 0.989, "next_O_Å": 1.8, "between_those_O_Å": 2.72, "nearest_O's_metals": "Ga at 1.86 Å (4 O), Ga at 1.88 Å (4 O)", "Bader_charge_e": 0.64}]}, "end_over_the_start_eV": {"r²SCAN": 0.36, "HSE06": 0.28, "DD-PBE0": 0.21, "HISS": 0.07, "HSE06, relaxed": 0.27}, "barrier_eV": {"r²SCAN": 0.53, "HSE06": 0.45, "DD-PBE0": 0.4, "HISS": 0.3, "HSE06, relaxed": 0.45}, "barrier's_range_across_methods": {"eV": 0.24, "percent_of_their_mean": 55}, "zero-point_change_eV": -0.06, "rates": {"100 °C": {"prefactor_THz": 70.0, "log10_of_the_rate_per_second": {"r²SCAN": 6.7, "HSE06": 7.7, "DD-PBE0": 8.4, "HISS": 9.9, "HSE06, relaxed": 7.7}, "range_in_decades": 3.2, "H's_rate_over_D's": 4.5}, "250 °C": {"prefactor_THz": 29.0, "log10_of_the_rate_per_second": {"r²SCAN": 8.3, "HSE06": 9.1, "DD-PBE0": 9.6, "HISS": 10.6, "HSE06, relaxed": 9.1}, "range_in_decades": 2.3, "H's_rate_over_D's": 2.9}, "400 °C": {"prefactor_THz": 18.0, "log10_of_the_rate_per_second": {"r²SCAN": 9.3, "HSE06": 9.9, "DD-PBE0": 10.2, "HISS": 11.0, "HSE06, relaxed": 9.9}, "range_in_decades": 1.8, "H's_rate_over_D's": 2.3}}}, {"hop": "the proton moves to another O", "saddles_on_the_way": 2, "at_the_highest": "H turns on its O", "H_moves_Å": [3.95], "film's_change": {"furthest_move": "Zn by 0.94 Å", "move_over_0.5_Å": "1 Zn and 1 O", "bonds_broken": "1 Ga–O and 1 Zn–O", "bonds_made": "1 Ga–O and 1 Zn–O"}, "saddle": {"its_unstable_mode_moves_most": "H", "hydrogen": [{"nearest_O_Å": 0.962, "next_O_Å": 2.4, "between_those_O_Å": 2.71, "nearest_O's_metals": "Ga at 1.91 Å (5 O), In at 2.19 Å (6 O)", "Bader_charge_e": 0.53}], "atoms_within_3.5_Å_of_the_moving_H_xyz": "H 0.00 0.00 0.00; O 0.61 -0.16 -0.73; Zn -0.38 -0.42 2.24; Ga 2.17 -0.91 0.05; O 0.95 -1.56 1.56; O -2.13 -1.14 -0.55; In -0.82 -0.90 -2.22; Ga -2.80 0.36 0.28; O -2.12 0.16 2.00; O -2.26 2.00 -0.30; O 0.71 0.79 3.20; O -1.05 1.07 -3.02; O 3.06 -0.22 -1.64", "imaginary_wavenumber_cm⁻¹": 232}, "end": {"hydrogen_is": "a hydroxyl", "hydrogen": [{"nearest_O_Å": 0.972, "next_O_Å": 2.32, "between_those_O_Å": 3.24, "nearest_O's_metals": "Zn at 2.00 Å (4 O), Zn at 2.02 Å (4 O), Zn at 2.11 Å (4 O)", "Bader_charge_e": 0.59}]}, "end_over_the_start_eV": {"r²SCAN": -0.2, "HSE06": -0.29, "DD-PBE0": -0.36, "HISS": -0.52, "HSE06, relaxed": -0.29}, "barrier_eV": {"r²SCAN": 0.74, "HSE06": 0.79, "DD-PBE0": 0.76, "HISS": 0.74, "HSE06, relaxed": 0.79}, "barrier's_range_across_methods": {"eV": 0.05, "percent_of_their_mean": 7}, "zero-point_change_eV": 0.01, "other_saddles_that_slow_it": [{"over_r²SCAN's_highest_eV": {"r²SCAN": -0.04, "HSE06": -0.08, "DD-PBE0": -0.1, "HISS": -0.16}, "imaginary_wavenumber_cm⁻¹": 40, "zero-point_change_eV": 0.05, "prefactor_THz": {"100 °C": 0.71, "250 °C": 1.0, "400 °C": 1.2}}], "rates": {"100 °C": {"prefactor_THz": 3.0, "log10_of_the_rate_per_second": {"r²SCAN": 2.2, "HSE06": 1.7, "DD-PBE0": 2.2, "HISS": 2.5, "HSE06, relaxed": 1.7}, "range_in_decades": 0.8, "H's_rate_over_D's": 1.1}, "250 °C": {"prefactor_THz": 3.5, "log10_of_the_rate_per_second": {"r²SCAN": 5.1, "HSE06": 4.7, "DD-PBE0": 5.1, "HISS": 5.4, "HSE06, relaxed": 4.7}, "range_in_decades": 0.6, "H's_rate_over_D's": 1.1}, "400 °C": {"prefactor_THz": 3.8, "log10_of_the_rate_per_second": {"r²SCAN": 6.6, "HSE06": 6.4, "DD-PBE0": 6.7, "HISS": 7.0, "HSE06, relaxed": 6.4}, "range_in_decades": 0.6, "H's_rate_over_D's": 1.1}}, "notes": ["Its rates, and H's over D's (in r²SCAN), count the other saddle given too, while the barrier and the prefactor beside them are those of r²SCAN's highest alone. A height over it is from single points at both saddles, as the search left them, with spin tested only at a narrow gap. Relaxed HSE06 takes HSE06's."]}]}, {"charge": "−1", "start": {"hydrogen_is": "H on metal", "hydrogen": [{"nearest_O_Å": 2.332, "its_metals": "Ga at 1.88 Å (5 O), In at 1.89 Å (5 O), Zn at 1.96 Å (4 O)", "Bader_charge_e": -0.48}]}, "search": "22 relaxations at neighbouring places, 15 NEBs and 21 saddles", "ionising": "It can give electrons to the conduction band, as it becomes a hydroxyl. In r²SCAN the lowest such way found has its top 1.66 eV over the start. That is only an upper bound, and has no rate, since the band lies well over its true edge at this k-point.", "hops": [{"hop": "H moves among the metals", "saddles_on_the_way": 1, "H_moves_Å": [2.51], "film's_change": {"furthest_move": "O by 1.18 Å", "move_over_0.5_Å": "4 O", "bonds_broken": "1 Ga–O and 2 Zn–O", "bonds_made": "1 In–O and 1 Ga–O"}, "saddle": {"its_unstable_mode_moves_most": "H", "hydrogen": [{"nearest_O_Å": 2.38, "its_metals": "Zn at 1.58 Å (3 O)", "Bader_charge_e": -0.41}], "atoms_within_3.5_Å_of_the_moving_H_xyz": "H 0.00 0.00 0.00; Zn 0.67 -1.03 -1.00; O 2.32 0.24 0.48; O -1.05 -0.34 -2.29; O -1.77 -1.84 0.17; In -1.12 1.79 -1.46; O 0.03 2.57 0.10; Ga 1.75 1.97 0.26; Zn 1.52 -0.17 2.31; Ga -0.78 -2.60 1.50; O 0.32 1.31 2.80; O -2.77 1.43 -0.18; O 1.63 -0.21 -2.68; O 0.11 -1.53 2.78; Ga -3.12 -0.34 0.53; Ga -2.04 -1.82 -1.70; Zn -0.72 2.68 1.88; O 0.81 -2.97 -1.32; Zn -1.13 0.18 3.29; O -2.61 -0.44 2.28", "imaginary_wavenumber_cm⁻¹": 125}, "end": {"hydrogen_is": "H on metal", "hydrogen": [{"nearest_O_Å": 2.395, "its_metals": "Zn at 1.65 Å (4 O), Ga at 1.76 Å (4 O)", "Bader_charge_e": -0.47}]}, "end_over_the_start_eV": {"r²SCAN": 0.12, "HSE06": 0.13, "DD-PBE0": 0.1, "HISS": -0.01, "HSE06, relaxed": 0.17}, "barrier_eV": {"r²SCAN": 0.51, "HSE06": 0.49, "DD-PBE0": 0.46, "HISS": 0.34, "HSE06, relaxed": 0.53}, "barrier's_range_across_methods": {"eV": 0.2, "percent_of_their_mean": 42}, "zero-point_change_eV": 0.05, "rates": {"100 °C": {"prefactor_THz": 0.19, "log10_of_the_rate_per_second": {"r²SCAN": 4.4, "HSE06": 4.7, "DD-PBE0": 5.1, "HISS": 6.7, "HSE06, relaxed": 4.1}, "range_in_decades": 2.7, "H's_rate_over_D's": 1.1}, "250 °C": {"prefactor_THz": 0.24, "log10_of_the_rate_per_second": {"r²SCAN": 6.5, "HSE06": 6.7, "DD-PBE0": 7.0, "HISS": 8.1, "HSE06, relaxed": 6.2}, "range_in_decades": 1.9, "H's_rate_over_D's": 1.1}, "400 °C": {"prefactor_THz": 0.26, "log10_of_the_rate_per_second": {"r²SCAN": 7.6, "HSE06": 7.7, "DD-PBE0": 8.0, "HISS": 8.9, "HSE06, relaxed": 7.4}, "range_in_decades": 1.5, "H's_rate_over_D's": 1.1}}}, {"hop": "from H on metal to a hydroxyl", "saddles_on_the_way": 1, "H_moves_Å": [2.06], "film's_change": {"furthest_move": "O by 0.49 Å", "bonds_broken": "1 In–O", "bonds_made": "1 Ga–O"}, "saddle": {"its_unstable_mode_moves_most": "H", "hydrogen": [{"nearest_O_Å": 1.446, "next_O_Å": 2.7, "between_those_O_Å": 3.2, "nearest_O's_metals": "Ga at 1.84 Å (4 O), Ga at 1.90 Å (5 O), Zn at 2.13 Å (5 O)", "its_metals": "In at 1.79 Å (3 O)", "Bader_charge_e": -0.01}], "atoms_within_3.5_Å_of_the_moving_H_xyz": "H 0.00 0.00 0.00; O 0.24 -1.25 -0.69; In -0.20 1.70 0.51; Ga 1.11 -0.32 -2.08; Ga -0.91 -2.30 0.31; Zn 1.77 -1.59 0.75; O 1.45 1.53 -1.69; O 0.12 -2.07 1.88; O -2.03 1.23 1.68; O 2.73 -0.67 -0.82; O -2.50 -1.46 0.85; O -0.42 -0.35 -3.17; O -2.71 1.17 -1.60; O 0.93 2.49 2.10; Ga -2.33 -0.43 2.43", "imaginary_wavenumber_cm⁻¹": 460}, "end": {"hydrogen_is": "a hydroxyl", "hydrogen": [{"nearest_O_Å": 1.001, "next_O_Å": 2.75, "between_those_O_Å": 2.75, "nearest_O's_metals": "Ga at 1.89 Å (4 O), Ga at 2.00 Å (5 O), Zn at 2.50 Å (5 O)", "Bader_charge_e": 0.46}], "trapped_electrons": {"of_the_highest_filled_level": "In with 3 O has 24% (and gains 0.89 e)"}}, "end_over_the_start_eV": {"r²SCAN": 0.3, "HSE06": 0.25, "DD-PBE0": 0.3, "HISS": 0.42, "HSE06, relaxed": 0.27}, "barrier_eV": {"r²SCAN": 0.71, "HSE06": 0.65, "DD-PBE0": 0.64, "HISS": 0.62, "HSE06, relaxed": 0.69}, "barrier's_range_across_methods": {"eV": 0.08, "percent_of_their_mean": 12}, "zero-point_change_eV": -0.04, "rates": {"100 °C": {"prefactor_THz": 54.0, "log10_of_the_rate_per_second": {"r²SCAN": 4.2, "HSE06": 5.0, "DD-PBE0": 5.1, "HISS": 5.3, "HSE06, relaxed": 4.4}, "range_in_decades": 1.1, "H's_rate_over_D's": 1.7}, "250 °C": {"prefactor_THz": 42.0, "log10_of_the_rate_per_second": {"r²SCAN": 6.8, "HSE06": 7.4, "DD-PBE0": 7.4, "HISS": 7.6, "HSE06, relaxed": 6.9}, "range_in_decades": 0.8, "H's_rate_over_D's": 1.4}, "400 °C": {"prefactor_THz": 37.0, "log10_of_the_rate_per_second": {"r²SCAN": 8.3, "HSE06": 8.7, "DD-PBE0": 8.8, "HISS": 8.9, "HSE06, relaxed": 8.4}, "range_in_decades": 0.6, "H's_rate_over_D's": 1.3}}, "notes": ["At the end, in r²SCAN, the highest filled level lies over the conduction edge or within 0.3 eV of it, so in a larger cell the band may take its electrons."]}]}], "note_on_the_runs": "A run of rough relaxations has up to four, with the time of all and the steps of the longest.", "run_times": ["rough r²SCAN relaxations of a search, in our DFT code, 12 runs (169 atoms): 111 to 521 s each on 8 vCPUs (AMD EPYC).", "rough r²SCAN bands, with their saddles and descents, in our DFT code, 53 runs (169 atoms): 164 to 2,271 s each on 8 vCPUs (AMD EPYC, Intel Xeon).", "r²SCAN saddle search and single point, in our DFT code, 6 runs (169 atoms): 219 to 789 s each on 8 vCPUs (AMD EPYC).", "single points in HSE06, DD-PBE0, HISS, with the search for lower states, in our DFT code, 3 runs (169 atoms): 40 to 52 s each on one H100.", "HSE06 saddle search and single point, in our DFT code, 2 runs (169 atoms): 32 to 55 s each on one H100.", "r²SCAN relaxation and single point, in our DFT code, 5 runs (169 atoms): 169 to 270 s each on 8 vCPUs (AMD EPYC).", "HSE06 relaxation and single point, in our DFT code (169 atoms): 22 s on one H100.", "the whole cell's rough r²SCAN force constants, by finite differences, in our DFT code, 5 runs (169 atoms): 182 to 215 s each on one H200.", "the whole cell's rough r²SCAN force constants, by finite differences, in our DFT code, 3 runs (169 atoms): 198 to 284 s each on one H100.", "single points in HSE06, DD-PBE0, HISS, with the search for lower states, in our DFT code, 7 runs (169 atoms): 37 to 57 s each on one H200.", "HSE06 saddle search and single point, in our DFT code, 3 runs (169 atoms): 26 to 32 s each on one H200.", "HSE06 relaxation and single point, in our DFT code, 4 runs (169 atoms): 22 to 35 s each on one H200.", "single points in r²SCAN, HSE06, DD-PBE0, HISS, with the search for lower states, in our DFT code, 2 runs (169 atoms): 43 to 46 s each on one H100."]}